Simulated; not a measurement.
{"film": "amorphous In–Ga oxide (In:Ga = 1:1)", "defect": "an oxygen vacancy", "method": "Plane-wave PAW DFT in VASP 6.6.1, with the potentials In_d, Ga_d_GW, Zn, O and H, at 450 eV, in a periodic amorphous cell of about 72 metal atoms, made self-consistent at the one k-point (¼, ¼, ¼). Each run begins with a rough one in PBEsol, which in a charged cell gives a BRMIX warning, as it starts from neutral atoms. Every run is a single point at a structure that r²SCAN relaxed in our DFT code, in a cell that a learned potential had quenched. A defect's structure is a minimum from a search about one site. It needn't be the lowest there, nor its charge the stable one. The cell has one defect for about 100 O, and a uniform background cancels any charge. Its O are matched to the perfect film's by the least movement, which also names any vacant site, and a distance from the defect is from the nearest of that site and its H. r²SCAN and LAK are meta-GGAs, and HSE06 is a screened hybrid. A quadrupole coupling, as NMR sees it, is C_Q = eQV_zz/h, where V_zz is the largest principal value in size of the electric field gradient at the nucleus, with the atoms at rest and no spin. η is that tensor's asymmetry, from 0 to 1, and near 1 the sign of C_Q means little. Q is 2.85783 for ²H, −25.58 for ¹⁷O, 772 for ¹¹⁵In, 107 for ⁷¹Ga and 122 for ⁶⁷Zn, in mb (Pyykkö, Mol. Phys. 116, 1328, 2018), the last good to 8%. The cores are frozen, so their polarisation is left out. The atoms described are any H, any hydroxyl's O, the nearest metal to any H on metal and, where electrons are trapped, the nearby metal or pair of metals whose spheres gain most s electrons in r²SCAN. Beside an H, those must also match the metals that hold the electrons in our DFT code. If that leaves no O or no metal, the most changed one is added, which is that within 4 Å whose 1s level the defect moves most, up or down. In, Ga and Zn count as bonded to O within 2.65, 2.35 and 2.5 Å, and to H within 2.45, 2.2 and 2.25, and H to O within 1.3.", "film's_making": "The film is modelled by 8 cubic, periodic and stoichiometric cells of 180 atoms, with no surface and no hydrogen of their own. A learned potential cooled each from a melt, at 10 K/ps from 1,900 to 700 K, at no pressure. r²SCAN relaxed the cells to zero pressure, though a cube keeps a shear stress of about 1 GPa, and aged them: it put a vacancy (neutral, and +2) or a proton at each O, or a hydride beside each metal atom, relaxed, undid that and relaxed again, and kept any form that was over 0.04 eV lower with no O–O or metal–metal bond. A wider search can still find lower ones. A sputtered or ALD film isn't made so, and its structure may differ.", "known_errors": "Against PySCF's r²SCAN with all electrons in 11 small molecules, the gradients at In, Ga and Zn were on average 10 to 12% too small with the usual potentials, and 2 to 4% with semicore ones, which free the next s and p shells. With either they were about 4% too small at O, and 3% too large at H. In four cells of amorphous InGaZnO₄, semicore potentials raised In's by 10%, Ga's by 9% and Zn's by 4%. No value here is corrected for that. In five defects' cells with the usual potentials, a cutoff of 600 eV or four k-points moved an element's in r²SCAN by under 1% on average. No larger cell was tried, and no second code has repeated a film.", "lab_check": "Against seven measured couplings of Zn, Ga and O in crystalline oxides and hydroxides, r²SCAN's median miss was 20%, which misses our bar of 15%, LAK's 20% and HSE06's 18%. r²SCAN's were 20 to 26% too small at three Ga, 43% at the one Zn, and up to 17% too large at three O. With semicore potentials, which we tried afterwards, its median miss was 18%. We found none at In or H, or in a film.", "series": "Quadrupole couplings: oxygen vacancies in amorphous In–Ga oxide (In:Ga = 1:1)", "cell": {"name": "cell 7, site 133", "atoms_with_no_defect": "In36 Ga36 O108", "side_Å": 13.26, "film's_density_g/cm³": 6.02}, "charge": "+2", "metals_about_the_vacant_site_in_the_perfect_film": "In3Ga", "atoms_within_4_Å_of_the_defect_or_described_below,_by_their_numbers_in_this_cell,_xyz_in_Å": "the vacant site: 0.00 0.00 0.00; In 28: 1.82 -0.43 -0.90; O 177: 1.39 -0.61 1.51; Ga 70: 0.20 0.61 2.09; In 34: -2.12 -0.84 0.12; O 172: -1.18 -1.04 -1.78; O 169: 1.57 1.71 -0.84; O 89: -0.29 2.19 1.26; O 102: -1.40 -0.33 2.17; In 35: -0.35 2.46 -0.79; O 129: -2.15 1.24 -0.80; O 145: 1.69 -2.40 -0.33; O 154: -1.48 -2.86 0.16; Ga 69: 0.28 -3.36 0.35; O 150: 1.66 0.00 -2.98; In 7: -1.79 0.51 -3.03; O 156: 3.74 0.04 -0.22; O 115: -0.56 2.26 -2.96; O 140: 0.74 1.50 3.59; In 17: -1.08 -3.06 -2.31", "nuclei": [{"nucleus": "¹⁷O of atom 172", "is": "the most changed O within 4 Å", "neighbours_(and_how_many_O_each_metal_has)": "In at 2.08 Å (5 O), In at 2.10 Å (6 O), In at 2.13 Å (5 O)", "from_the_defect_Å": 2.38, "in_the_perfect_film": "In at 2.03 Å (5 O), In at 2.04 Å (6 O), In at 2.10 Å (6 O)", "moved_from_there_Å": 0.66, "in_the_perfect_film_in_r²SCAN": {"C_Q_MHz": 4.65, "η": 0.61}, "C_Q_MHz": {"r²SCAN": 3.0, "LAK": 2.59, "HSE06": 3.33}, "η": {"r²SCAN": 0.4, "LAK": 0.49, "HSE06": 0.35}}, {"nucleus": "¹¹⁵In of atom 34", "is": "the most changed metal within 4 Å", "neighbours": "O at 2.01, 2.12, 2.13, 2.23 and 2.27 Å; nearest metal Ga at 3.37 Å", "from_the_defect_Å": 2.29, "in_the_perfect_film": "O at 2.05, 2.10, 2.14, 2.20, 2.25 and 2.43 Å; nearest metal Ga at 3.13 Å", "moved_from_there_Å": 0.18, "in_the_perfect_film_in_r²SCAN": {"C_Q_MHz": -202, "η": 0.65}, "C_Q_MHz": {"r²SCAN": -278, "LAK": -274, "HSE06": -294}, "η": {"r²SCAN": 0.95, "LAK": 0.95, "HSE06": 0.94}}], "other_atoms_within_4_Å": {"columns": "the atom (and its neighbours), its distance from the defect in Å, C_Q in MHz in the perfect film in r²SCAN, the same here in r²SCAN, LAK and HSE06, and η here in r²SCAN", "rows": ["In 28 (5 O) 2.08 159 291 288 307 0.66", "O 177 (In2Ga, was InGa2) 2.14 5.71 6.08 -5.77 6.31 0.99", "Ga 70 (4 O, was 5 O) 2.18 12.7 19.2 19.1 19.7 0.76", "O 169 (In4) 2.47 -2.79 3.33 3.18 3.43 0.29", "O 89 (InGa2) 2.54 4.86 5.65 5.22 5.89 0.12", "O 102 (InGa2, was In2Ga2) 2.60 3.48 4.96 4.57 5.21 0.56", "In 35 (5 O, was 6 O) 2.60 133 180 177 188 0.76", "O 129 (In3Ga) 2.61 -1.98 2.35 2.20 2.48 0.83", "O 145 (In2Ga) 2.95 4.16 5.06 4.80 5.24 0.71", "O 154 (In3Ga) 3.22 -3.36 4.12 3.91 4.23 0.35", "Ga 69 (4 O) 3.39 22.2 20.4 20.5 21.2 0.92", "O 150 (In3) 3.41 5.02 5.37 4.91 5.69 0.52", "In 7 (5 O) 3.56 -131 77 77 82 0.79", "O 156 (In2Ga) 3.75 4.39 4.41 4.01 4.70 0.64", "O 115 (In4) 3.77 2.78 1.91 1.76 1.99 0.86", "O 140 (InGa2) 3.96 3.72 -2.58 -2.40 -2.72 0.56", "In 17 (6 O) 3.99 260 283 280 298 0.81"]}, "run_times": ["r²SCAN ground state, with core levels and field gradients, in VASP, 2 runs (179 to 180 atoms): 663 to 688 s each on 16 vCPUs (AMD EPYC).", "LAK ground state, with core levels and field gradients, in VASP (179 atoms): 1,193 s on 16 vCPUs (AMD EPYC).", "HSE06 ground state, with core levels and field gradients, in VASP (179 atoms): 4,124 s on 16 vCPUs (AMD EPYC)."]}